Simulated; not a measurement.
{"step": "H in the O vacancy → the vacancy + H on a nearby anion, in a cell of charge +1", "site": "a vacancy of O", "place": "1.1 Å into the amorphous HfO₂ from interface 1, the upper (001) face of Si under HfO₂", "stack": "HfO₂ on Si(001)", "series": ["the reactions of one O vacancy (at O109, a vacancy of O) in a stack of HfO₂ on Si(001), by the reagent", "the step H in the O vacancy → the vacancy + H on a nearby anion, in a cell of charge +1, at the O vacancy of amorphous HfO₂ in a stack of HfO₂ on Si(001), by its depth at interface 1, the upper (001) face of Si under HfO₂"], "model": "The clean cell has 237 atoms and is 10.9 × 10.9 Å in the plane. It repeats 17 Å of Si and 14 Å of amorphous HfO₂, with no vacuum. The cell is a periodic stack of 17 Å of Si(001), at its own r²SCAN lattice in the plane, and 14 Å of amorphous HfO₂, of about 10.0 g/cm³. The channel's two faces have 24 Si–O and 4 Si–H bonds, and 2 Si–Si between their own atoms. The film has just enough oxygen to close every shell. The learned potentials NEP89 and PET-MAD melted the film and cooled it over about 160 ps, with restraints that kept the faces' chosen bonds, the layers and a small dipole, and kept it from crystallising. It was chosen from several such quenches for a clean gap and a weak field in the channel, in r²SCAN. r²SCAN made and undid 24 defects in it, to let it settle, and relaxed its atoms and its period. A real interface has many local structures, and this is only one model.", "method": "Plane-wave PAW DFT in our DFT code, with waves that fade out about a cutoff of 510 eV and end at 561, the one k-point (¼, ¼, ¼) and 0.01 eV of Gaussian smearing. A model of springs sketched routes for this step, with its possible partners and the sides from which they meet. A learned potential followed those, and proposed 4 routes. The meta-GGA r²SCAN took a single point at each one's top, and relaxed the ends of the lowest 3, with all atoms free in a fixed lattice. It ran a climbing-image nudged elastic band of five inner images on 3 of them, and the one with about the lowest top is given, with a preference for the named bonds and for low ends. The screened hybrid HSE06 then relaxed that route's ends and band again. The values in the double range-separated hybrid HISS are single points on HSE06's structures. A charge's periodic images are removed by this study's own solution of Komsa and Pasquarello's model for layered dielectrics. A band edge is the bulk's in the same functional, lined up by the potential in its layer. Every functional's start, top and end were solved with a search for lower electronic states. This is one step at one site of one model, and another mechanism can be lower. The energies have no vibrations, tunnelling or temperature.", "known_errors": "Against 10 measured activation energies of H₂'s reaction with dangling bonds and of the H's loss, with zero-point terms, HSE06 was 0.35 eV off on average (16% of their size). That missed our marks, but beat predicting no change between like cases. The others' mean misses were: HISS 0.36 eV (17%), r²SCAN 0.39 eV (18%). At the Si and Ge of a channel, its barriers counted from H₂ in the gas were on average 0.33 eV too low (21%), and its energies to free an H atom 0.48 eV too high (18%). Some of the measured barriers count from H₂ dissolved in the oxide, which could move that first error by 0.1 eV (6%) either way. Those are all in Si, SiGe, SiC or SiO₂, and no other material's, passivant's or step's energy was checked. In 162 cases drawn at random, a wider search from another seed found a top over 0.1 eV lower in r²SCAN for 11, by up to 1.05 eV (65% of its barrier). In 124 cases, VASP's r²SCAN barrier on the same structures differed by 0.01 eV on average (0.9%).", "notes": ["In r²SCAN another route's end, with the products placed otherwise, lies 0.60 eV under this one's, so the barrier from there is that much higher."], "conventions": "The reaction energy is the end's less the start's. Each is this route's own local minimum, with the reactants or the products side by side, and their lowest form can lie well under it. Atoms keep their numbers in the clean stack, but for added ones and the site's own H, which follow those, and z runs across the layers. Each near atom is given in one periodic image, so a bond may cross the cell's edge. An IAO charge is an atom's charge in our DFT code's intrinsic atomic orbitals. This thin cell's gap is wider than the bulk's, so it can hold a carrier on atoms that it would leave in a thick layer.", "bonds_in_HSE06": {"broken": ["Si98–H238", "Hf141–H238"], "formed": ["Si98–Hf141", "O227–H238"]}, "barrier_eV": {"HSE06": 1.51, "HISS": 1.72, "r²SCAN": 1.51}, "reverse_barrier_eV": {"HSE06": 1.18, "HISS": 1.32, "r²SCAN": 1.06}, "reaction_energy_eV": {"HSE06": 0.33, "HISS": 0.4, "r²SCAN": 0.45}, "agreement_of_the_functionals": {"spread_of_the_barrier": "0.21 eV, or 14% of HSE06's barrier", "all_give_the_reaction_energy_one_sign": true}, "paths": {"HSE06": {"distance_along_it_angstrom": [0.0, 0.96, 1.93, 2.71, 3.64, 4.43, 5.2], "uncorrected_energy_eV": [0.0, 0.29, 1.57, 0.7, 0.58, 0.5, 0.4], "lengths_angstrom": {"Si98–Hf141": [3.73, 3.61, 3.3, 3.14, 3.06, 3.04, 3.03], "Si98–H238": [1.55, 1.53, 1.86, 2.51, 2.98, 3.56, 4.1], "Hf141–H238": [2.18, 2.16, 2.11, 2.4, 2.54, 2.58, 2.63], "O227–H238": [3.08, 2.44, 1.36, 0.98, 0.97, 0.97, 0.97]}}, "r²SCAN": {"distance_along_it_angstrom": [0.0, 0.85, 1.91, 2.77, 3.5, 4.21, 5.09], "uncorrected_energy_eV": [0.0, 0.23, 1.56, 0.78, 0.71, 0.63, 0.5], "lengths_angstrom": {"Si98–Hf141": [3.71, 3.61, 3.27, 3.1, 3.05, 3.03, 3.02], "Si98–H238": [1.55, 1.54, 1.88, 2.59, 2.96, 3.47, 4.09], "Hf141–H238": [2.17, 2.15, 2.11, 2.42, 2.53, 2.57, 2.62], "O227–H238": [3.06, 2.52, 1.36, 0.98, 0.97, 0.97, 0.98]}}}, "hydrogen's_vibrations_in_r²SCAN": {"moving_atoms_with_all_others_held": ["H238"], "harmonic_modes_per_cm": {"start": [577, 713, 1932], "top": ["1293i", 859, 1398], "end": [631, 940, 3423]}, "zero_point_energy_to_add_eV": {"barrier": {"H": -0.06, "D": -0.042}, "reverse_barrier": {"H": -0.17, "D": -0.12}, "reaction_energy": {"H": 0.11, "D": 0.078}}}, "rates": {"about": "Estimates as (kT/h) exp(−barrier/kT), with any zero-point term above, and with no entropy or tunnelling. They are for atoms that already lie as at that end, so the supply of a reactant isn't in them. A barrier under 0.15 eV has none, nor has a path with no top between its ends, or an end that is held or that lies over a dip. The isotope ratio is from the harmonic partition functions of the modes above. An error of 0.1 eV is a factor of 18 at 125 °C, and of 6 at 400 °C.", "forward at 125 °C": {"log10_per_second": {"HSE06": -5.4, "HISS": -8.1, "r²SCAN": -5.4}, "spread_in_decades": 2.7, "rate_over_that_with_D_for_every_moving_H": 1.9}, "forward at 400 °C": {"log10_per_second": {"HSE06": 2.3, "HISS": 0.7, "r²SCAN": 2.3}, "spread_in_decades": 1.6, "rate_over_that_with_D_for_every_moving_H": 1.6}, "reverse at 125 °C": {"log10_per_second": {"HSE06": 0.1, "HISS": -1.6, "r²SCAN": 1.7}, "spread_in_decades": 3.3, "rate_over_that_with_D_for_every_moving_H": 4.6}, "reverse at 400 °C": {"log10_per_second": {"HSE06": 5.6, "HISS": 4.5, "r²SCAN": 6.5}, "spread_in_decades": 2.0, "rate_over_that_with_D_for_every_moving_H": 2.6}}, "electrons_in_HSE06": {"gap of Si, eV": 1.13, "start": {"iao_charges": {"H238": -0.24, "Si98": 0.71, "Hf141": 1.5, "Hf138": 1.5, "O227": -0.77}}, "top": {"iao_charges": {"H238": 0.15, "Si98": 0.31, "Hf141": 1.46, "Hf138": 1.51, "O227": -0.75}}, "end": {"iao_charges": {"H238": 0.39, "Si98": 0.16, "Hf141": 1.46, "Hf138": 1.52, "O227": -0.75}}}, "ends_in_HSE06": {"start": [{"atom": "H238", "bonds_angstrom": {"Si98": 1.553, "Hf141": 2.185}, "bond_angles_degrees": [172.9]}, {"atom": "Si98", "bonds_angstrom": {"H238": 1.553, "O105": 1.68, "Si90": 2.355, "Si89": 2.368}, "bond_angles_degrees": [98.6, 107.2, 108.6, 112.1, 113.3, 115.7]}, {"atom": "Hf141", "bonds_angstrom": {"O227": 1.952, "O189": 2.004, "O145": 2.023, "O164": 2.081, "O108": 2.161, "H238": 2.185}}, {"atom": "Hf138", "bonds_angstrom": {"O200": 2.002, "O177": 2.03, "O144": 2.038, "O214": 2.181, "O226": 2.188, "O189": 2.294, "O105": 2.802}}, {"atom": "O227", "bonds_angstrom": {"Hf141": 1.952, "Hf146": 2.078, "Hf185": 2.35}, "bond_angles_degrees": [97.4, 99.6, 154.0]}], "end": [{"atom": "H238", "bonds_angstrom": {"O227": 0.971}}, {"atom": "Si98", "bonds_angstrom": {"O105": 1.778, "Si90": 2.406, "Si89": 2.428, "Hf141": 3.026}, "bond_angles_degrees": [101.7, 106.5, 109.1, 111.9, 112.3, 114.6]}, {"atom": "Hf141", "bonds_angstrom": {"O189": 1.966, "O164": 1.991, "O227": 2.113, "O108": 2.171, "O145": 2.181, "Si98": 3.026}}, {"atom": "Hf138", "bonds_angstrom": {"O144": 2.039, "O177": 2.055, "O200": 2.07, "O226": 2.208, "O214": 2.214, "O189": 2.306, "O105": 2.428}}, {"atom": "O227", "bonds_angstrom": {"H238": 0.971, "Hf141": 2.113, "Hf146": 2.237, "Hf185": 2.641}, "bond_angles_degrees": [89.8, 96.1, 97.4, 103.7, 111.3, 143.1]}]}, "near_atoms_in_HSE06_angstrom": {"start": {"H238": [0.9, -0.81, -0.3], "O227": [-1.56, -0.21, 1.45], "Si98": [1.61, -0.13, -1.5], "Hf141": [-0.34, -1.72, 1.25], "O105": [2.68, 0.84, -0.65], "O110": [-1.28, 2.34, -0.05], "Si89": [-0.01, 1.01, -2.8], "O189": [0.89, -1.01, 2.67], "O144": [1.29, 1.54, 2.23], "Hf146": [-2.01, 1.8, 1.71], "O108": [-1.55, -2.68, -0.26], "Hf138": [2.77, 0.15, 2.06], "H113": [-3.78, -0.28, -0.31], "O145": [-1.61, -2.66, 2.51], "O164": [0.44, -3.65, 1.26], "O149": [-0.88, 2.23, 3.28], "O226": [3.1, -1.96, 1.6], "Si90": [2.68, -1.84, -2.72], "O199": [-3.6, 0.71, 2.44], "O209": [-1.45, -0.24, 4.27], "Hf185": [-2.94, -1.06, 3.15], "Si102": [-4.49, -0.82, -1.49], "Hf236": [-2.94, -3.75, 1.02], "O139": [-4.04, -2.18, 1.65]}, "top, those over 0.1 Å from the start": {"H238": [0.0, 0.0, 0.0], "O227": [-1.08, 0.02, 0.83], "Si98": [1.41, -0.14, -1.21], "Hf141": [-0.23, -1.75, 1.16], "O105": [2.65, 0.83, -0.49], "O110": [-1.24, 2.65, -0.03], "Hf146": [-1.89, 1.81, 1.62], "O145": [-1.6, -2.57, 2.42], "Si90": [2.56, -1.78, -2.59], "O199": [-3.4, 0.56, 2.28], "O209": [-1.41, -0.29, 4.18], "Hf185": [-3.0, -1.16, 3.25]}, "end, those over 0.1 Å from the start": {"H238": [-2.33, -0.39, 0.43], "O227": [-1.63, -0.21, 1.07], "Si98": [1.46, -0.33, -1.14], "Hf141": [-0.15, -1.72, 1.02], "O105": [2.68, 0.77, -0.46], "Si89": [0.05, 0.9, -2.68], "O189": [0.78, -0.81, 2.5], "O144": [1.32, 1.68, 2.21], "Hf138": [2.74, 0.25, 1.91], "O145": [-1.57, -2.6, 2.41], "O164": [0.5, -3.6, 1.13], "Si90": [2.63, -1.82, -2.63], "O209": [-1.42, -0.23, 4.17]}}, "other_routes_in_r²SCAN": ["Its top lies 0.14 eV over the given one's.", "Its top lies 0.11 eV over the given one's."], "run_times": ["r²SCAN relaxation in our DFT code (237 atoms): 120 s on 16 vCPUs (AMD EPYC).", "r²SCAN single point with a search for lower states in our DFT code, 4 runs (237 atoms): 243 to 685 s each on 16 vCPUs (AMD EPYC, Intel Xeon).", "sketches of the reaction's routes from a model of springs: 5 s on 2 vCPUs (AMD EPYC).", "searches for saddles and their ends with a learned potential, and not DFT (237 atoms): 17 s on one shared H100.", "r²SCAN single point in our DFT code, 4 runs (237 atoms): 63 to 190 s each on 16 vCPUs (AMD EPYC, Intel Xeon).", "r²SCAN relaxation of a reaction's end in our DFT code, 6 runs (237 atoms): 99 to 258 s each on 16 vCPUs (AMD EPYC, AMD EPYC 9755).", "r²SCAN elastic band in our DFT code, 3 runs (237 atoms): 1,419 to 1,731 s each on 16 vCPUs (AMD EPYC 9755, Intel Xeon).", "HSE06 relaxation in our DFT code (237 atoms): 712 s on 16 vCPUs (AMD EPYC).", "HSE06 single point with a search for lower states in our DFT code, 4 runs (237 atoms): 1,194 to 3,586 s each on 32 vCPUs (AMD EPYC, Intel Xeon).", "HSE06 relaxation of a reaction's end in our DFT code, 2 runs (237 atoms): 566 to 934 s each on 16 vCPUs (AMD EPYC).", "HSE06 elastic band in our DFT code (237 atoms): 5,167 s on 32 vCPUs (Intel Xeon).", "HISS single point with a search for lower states in our DFT code, 4 runs (237 atoms): 1,365 to 2,817 s each on 32 vCPUs (AMD EPYC, Intel Xeon).", "r²SCAN displacements of hydrogen in our DFT code, 3 runs (237 atoms): 279 to 1,141 s each on 16 vCPUs (AMD EPYC, Intel Xeon, Intel Xeon 6975P-C)."]}